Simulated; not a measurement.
{"step": "cyclo[C(CH3)(SiH3)CHCHCHCH]* → cyclo[C(CH3)(SiH2)CHCHCHCH]* + H*", "face": "ZrSi₂(021)", "about": "Part of a network of reactions for the thermal atomic layer deposition of ZrSi2 on itself. The slab was cut from the crystal at rev-vdW-DF2's lattice (a = 3.698, b = 14.789, c = 3.674 Å), and is 8.9 Å thick, with its lowest 56% of atoms held and Si outermost. In rev-vdW-DF2 it had the lowest surface energy, by only 2.8%, of 36 endings of 9 low-index faces that aren't polar, each in its smallest cell, at chemical potentials midway between those of the film's equilibria with its two neighbouring solids. In rev-vdW-DF2's tests of this slab with Cl, CO and an adatom, a finer k-mesh than the energies' moved an energy of adsorption by up to 0.02 eV (1.3%), a wider cell (where the site was the same) by 0.03 eV (2.3%), and more held layers by 0.10 eV (7.1%), where the percentages are of those energies' mean size. By rev-vdW-DF2's static energies this ending would take up more Si even at the film's Si-poor limit, so a lone fragment here binds to a face that would probably be partly covered.", "method": "Plane-wave PAW DFT in our DFT code. rev-vdW-DF2 made the structures and vibrations, from starts that learned potentials proposed, and r²SCAN+rVV10, optB88-vdW and RPBE are single points on those structures. optB88-vdW is close kin to rev-vdW-DF2, so their agreement shows little, and RPBE has no dispersion, so it binds large fragments too weakly. A star marks what is adsorbed. Each fragment is alone in its cell on a clean face, where a film that grows is crowded and rough. Energies are electronic, with no zero-point energy unless they say so. The slab is Zr18Si36, with its lowest 30 atoms held, in a cell of 0.92 nm² by 27.5 Å, with a dipole correction. Its k-mesh is 2×2 shifted for structures and 3×3 for energies, which are extrapolated from a Gaussian smearing of 0.2 eV. Each energy had a search for lower electronic states. rev-vdW-DF2's also tested for a magnet, and the other methods have spin only where it found one. Wavenumbers are with the slab held still, so by the reduced mass the stretch of a bond to one of its atoms is too low, by up to about half where that atom is much the lighter. Reactants and products are each at their lowest found, and apart, from runs that aren't among those timed here. For a metal complex that any cycle doses, a whole silane, H2, O2, O3 and N2O, that is only among the forms in which it lands from the gas. Free molecules and solids were relaxed in rev-vdW-DF2 too, in cells and meshes of their own, and each method has one cutoff for them and the slab. Atoms count as bonded within 1.22 times the sum of their covalent radii plus 0.1 Å, and hollows of different stacking aren't told apart.", "search": "The learned potential PET-MAD began 18 scans and 40 guesses with the bonds half made, and refined the lowest, which it also tried at 24 other places. Another learned potential climbed from 32 copies of the lowest tops. A second search began from a low pose of cyclo[C(CH3)(SiH3)CHCHCHCH]* that DFT had relaxed. DFT tried 6 of the lowest paths, and a lower one may exist. Moves between sites and conformers are taken to be faster than the step. One calculator jumped between all these structures, which is the likely cause of any warning on its trajectory's energy.", "known_errors": ["Against 15 barriers of small molecules on Ru, Rh, Ir and NiAl, derived from measurements (three are those of functionals that match molecular beams, one of them RPBE), the mean absolute error was 0.41 eV (46% of the mean size) in rev-vdW-DF2, 0.50 (55%) in r²SCAN+rVV10, 0.35 (39%) in optB88-vdW and 0.16 (18%) in RPBE. On average rev-vdW-DF2 put the 7 from the gas 0.56 eV (77%) too low, the 5 splittings on the surface 0.29 eV (31%) too low and the 3 recombinations 0.28 eV (22%) too high. In rev-vdW-DF2, 29 differences between them of over 0.2 eV (0.87 on average) were 58% off, and 86% had the right sign. So rev-vdW-DF2 missed our pass mark (0.2 eV and 25%, with differences under 50% off and 85% right in sign). RPBE met it. Trends between faces are barely tested. No measured case had a halogen, a precursor or a large ligand, or was on Mo or a silicide.", "A random 162 steps were searched again on PET-MAD alone, about three times as hard and from another seed. In rev-vdW-DF2 its top was over 0.1 eV lower (about 14% of a typical barrier) in 24, and that much higher in 11. Only 10 of the lower ones were converged saddles that lead to the products, and those were at most 0.5 eV lower.", "As a test of the program alone, VASP made r²SCAN+rVV10 single points on the same structures for 1099 steps of smaller fragments without spin. Its barriers differed from our DFT code's by a mean 0.004 eV (0.6% of their mean size), and by at most 0.03."], "outcome": "The top is a saddle that was converged on DFT's forces, with a negative curvature along its mode. DFT relaxations from its two sides gave the structures before and after it. Those could stop at 0.05 eV/Å, so either may be a shelf and no true minimum.", "top_above_the_free_molecule_eV": {"rev-vdW-DF2": -1.11, "r²SCAN+rVV10": -1.21, "optB88-vdW": -0.95, "RPBE": 0.51, "range": "1.72 eV, 182% of their mean size (0.26 eV without RPBE)", "signs": "differ, but only by RPBE's"}, "in_rev-vdW-DF2": {"apart": {"cyclo[C(CH3)(SiH3)CHCHCHCH]*": "Si to 1 Si and 2 Zr; H to 1 Zr (×3); C to 1 Si; C to 1 Si and 1 Zr", "cyclo[C(CH3)(SiH2)CHCHCHCH]*": "Si to 1 Si and 1 Zr; H to 1 Zr (×2); C to 1 Si and 1 Zr; C to 1 Si", "H*": "H to 1 Si and 1 Zr"}, "along_the_path": {"before": {"eV_against_the_top_on_the_structures_mesh": -0.2, "parting_Si6–H9_Å": 1.66, "bonded": "Si to 1 Si and 2 Zr; H to 1 Zr (×3); C to 1 Si; C to 1 Si and 1 Zr"}, "top": {"eV_against_the_top_on_the_structures_mesh": 0.0, "parting_Si6–H9_Å": 2.23, "bonded": "Si to 1 Si and 2 Zr; H to 1 Zr; H to 1 Si and 1 Zr; C to 1 Si; C to 1 Si and 1 Zr"}, "after": {"eV_against_the_top_on_the_structures_mesh": -0.16, "parting_Si6–H9_Å": 4.08, "bonded": "Si to 1 Si and 2 Zr; H to 1 Zr; H to 1 Si and 2 Zr; C to 1 Si (×2)"}}, "at_the_top": {"bonds_to_the_slab_Å": {"Si6–Si(s)": [2.52], "Si6–Zr(s)": [2.81, 3.05], "H8–Zr(s)": [2.11], "H9–Si(s)": [1.83], "H9–Zr(s)": [2.0], "C10–Si(s)": [1.95], "C12–Si(s)": [2.06], "C12–Zr(s)": [2.78]}, "own_bonds_Å": {"C1–C5": 1.52, "C5–Si6": 1.97, "Si6–H7": 1.51, "Si6–H8": 1.61, "C5–C10": 1.53, "C10–C12": 1.55, "C12–C14": 1.49, "C5–C16": 1.49, "C14–C16": 1.35}, "bader_charge_e": -1.8, "bader_charges_e": {"C1": 0.02, "C5": -0.5, "Si6": 1.56, "C10": -0.58, "C12": -0.55, "C14": -0.05, "C16": -0.05}, "work_function_eV": {"clean": 4.95, "with_it": 4.29}, "d_band_centre_of_the_bonded_atoms_when_clean_eV": 1.3, "largest_move_of_a_slab_atom_Å": 0.25, "structure_Å": "C1 0.00 0.00 3.03; H2 0.89 -0.27 3.62; H3 0.27 0.84 2.38; H4 -0.78 0.35 3.73; C5 -0.46 -1.20 2.22; Si6 -2.07 -0.67 1.22; H7 -2.96 -0.16 2.33; H8 -2.73 -2.12 1.02; H9 -1.43 1.40 0.69; C10 0.60 -1.74 1.26; H11 1.59 -1.70 1.77; C12 0.25 -3.24 1.09; H13 1.17 -3.87 1.02; C14 -0.49 -3.56 2.34; H15 -0.75 -4.58 2.64; C16 -0.88 -2.43 2.97; H17 -1.49 -2.39 3.87; Zr(s) -3.32 -2.36 -0.99; Zr(s) -1.36 0.65 -1.16; Si(s) -4.00 0.29 -0.08; Si(s) -1.80 3.08 0.06; Si(s) 0.90 -0.89 -0.47; Zr(s) 1.63 -3.53 -1.31; Si(s) -0.98 -3.84 -0.45"}}, "notes": ["In RPBE the reactant lies above the free molecule at this structure, so that method's rates here mean little."], "run_times": ["a search for a fragment's poses with the learned potential PET-MAD (71 atoms): 1,069 s on 16 vCPUs (Intel Xeon).", "a search for a step's saddles with the learned potential PET-MAD, 2 runs (71 atoms): 297 to 778 s each on 16 vCPUs (Intel Xeon).", "rev-vdW-DF2 search for a saddle and its ends in our DFT code, with the learned potential PET-MAD choosing the steps, 3 runs (71 atoms): 125 to 829 s each on 16 vCPUs (AMD EPYC).", "rev-vdW-DF2 relaxation of a slab in our DFT code (54 atoms): 18 s on 16 vCPUs (AMD EPYC).", "rev-vdW-DF2 single point on a slab in our DFT code, with a search for lower electronic states, 3 runs (54 to 71 atoms): 10 to 330 s each on 16 vCPUs (AMD EPYC, Intel Xeon).", "r²SCAN+rVV10 single point on a slab in our DFT code, with a search for lower electronic states, 2 runs (54 to 71 atoms): 82 to 227 s each on 16 vCPUs (AMD EPYC, Intel Xeon).", "optB88-vdW single point on a slab in our DFT code, with a search for lower electronic states, 2 runs (54 to 71 atoms): 21 to 75 s each on 16 vCPUs (AMD EPYC, Intel Xeon).", "RPBE single point on a slab in our DFT code, with a search for lower electronic states, 2 runs (54 to 71 atoms): 18 to 42 s each on 16 vCPUs (AMD EPYC, Intel Xeon).", "searches for saddles and their ends with a learned potential, and not DFT (71 atoms): 20 s on one shared H100.", "rev-vdW-DF2 force constants of an adsorbate by finite differences in our DFT code, 3 runs (71 atoms): 273 to 356 s each on 16 vCPUs (AMD EPYC, Intel Xeon)."]}